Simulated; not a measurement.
{"formula": "C10H10N2O4", "space_group": "P-1", "property": "band gap", "method": {"name": "HSE06, without phonons or spin–orbit coupling, but for the values that name the coupling", "program": "dft", "known_error": ""}, "notes": ["HSE06's band edges were sought on its k-mesh, at points where the ground state's bands lie at or near their edges, and where its own levels pointed to a narrower gap. So a place that symmetry doesn't fix is usually taken from those bands, and is only rough.", "Coordinates of k are in the reciprocal axes of the conventional cell."], "structure": {"cell": {"a": 6.74, "b": 7.699, "c": 10.388, "alpha": 76.19, "beta": 79.95, "gamma": 70.36}, "sites": [["C", "2i", 0.2034, 0.3812, 0.3728], ["C", "2i", 0.2361, 0.4839, 0.1412], ["C", "2i", 0.2466, 0.6378, 0.0291], ["C", "2i", 0.2536, 0.4732, 0.8409], ["C", "2i", 0.2548, 0.6266, 0.892], ["C", "2i", 0.2486, 0.8158, 0.0286], ["C", "2i", 0.2457, 0.9188, 0.1313], ["C", "2i", 0.2603, 0.7987, 0.8183], ["C", "2i", 0.2605, 0.8822, 0.6769], ["C", "2i", 0.2998, 0.8154, 0.463], ["H", "2i", 0.0458, 0.3678, 0.3797], ["H", "2i", 0.1496, 0.9167, 0.4338], ["H", "2i", 0.1463, 0.8787, 0.2202], ["H", "2i", 0.1895, 0.0696, 0.0935], ["H", "2i", 0.2228, 0.4269, 0.4596], ["H", "2i", 0.2262, 0.1308, 0.6959], ["H", "2i", 0.3213, 0.247, 0.3629], ["H", "2i", 0.335, 0.6905, 0.4211], ["H", "2i", 0.4266, 0.8794, 0.4313], ["H", "2i", 0.4057, 0.8846, 0.1594], ["O", "2i", 0.2299, 0.5262, 0.2597], ["O", "2i", 0.2341, 0.3325, 0.1267], ["O", "2i", 0.2563, 0.9118, 0.901], ["O", "2i", 0.2852, 0.7516, 0.6051], ["N", "2i", 0.2401, 0.0539, 0.6253], ["N", "2i", 0.2512, 0.35, 0.7962]], "relaxed_in": "r²SCAN+rVV10", "starting_structure": "a measured one from the Crystallography Open Database"}, "values": {"band_gap_eV": 3.94, "gap_type": "indirect", "valence_top_at": "zone-boundary point k = (0.5, 0, 0.5)", "conduction_bottom_at": "zone-boundary point k = (0.5, 0.5, 0.5)", "least_direct_gap_eV": 4.02, "least_direct_gap_at": "near k = (0.4, 0.65, 0.34)", "band_gap_with_spin_orbit_eV": 3.94}, "ground_state": {"method": "r²SCAN+rVV10", "program": "dft", "energy_above_hull_meV_per_atom": 298, "band_gap_eV": 3.15, "magnetic_order": "none"}, "notes_on_the_results": {"notes": ["Spin–orbit coupling doesn't change the gap in r²SCAN on this structure, and so is taken not to change HSE06's.", "The remaining notes are on the crystal's structure and ground state.", "Its volume ends 8% smaller than in the measured structure from which it began. The calculation leaves out thermal and zero-point expansion.", "Another structure of this formula, a measured one (COD 2218458) in space group P2_12_12_1, made of separate C₅H₅O₂N molecules, lies 125 meV per atom below the crystal."]}, "run_times": {"this_property": ["HSE06 single point with band energies (52 atoms, 12 k-points, bands at 7 k-points): 26 s on 16 vCPUs (Intel Xeon).", "r²SCAN single point, 2 runs (52 atoms): 5 s (18 k-points) and 49 s (90 k-points) on 16 vCPUs (Intel Xeon).", "r²SCAN single point with band energies, 3 runs (52 atoms, 18 k-points): from 13 s (bands at 30 k-points) to 32 s (bands at 93 k-points) on 16 vCPUs (Intel Xeon), summing to 59 s.", "r²SCAN+SOC single point with band energies (52 atoms, 18 k-points, with a search for the band edges over many further k-points): 35 s on 16 vCPUs (Intel Xeon).", "Together these used 46 vCPU-minutes.", "Of these, the runs added for a study of the band edges with spin–orbit coupling (methods run: r²SCAN, r²SCAN+SOC) used 39 vCPU-minutes.", "A calculation may also rest on runs that weren't added for it."]}}